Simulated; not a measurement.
{"title": "A matched pair for the selective deposition of Mo: Mo(CO)₆, with no inhibitor, on Mo(110) and on hydroxylated SiC", "precursor": "Mo(CO)₆ [hexacarbonylmolybdenum]", "co-reactant": "H₂ [hydrogen]", "series": ["Selective deposition: each precursor, with no inhibitor, on two surfaces. The first is bare Mo(110), and the second is 4H-SiC(0001), with one OH on each top Si atom", "Selective deposition: Mo(CO)₆ [hexacarbonylmolybdenum], with no inhibitor, on two surfaces. The first is bare Mo(110), and the second is each member in turn"], "method": "Plane-wave PAW DFT, on periodic slabs. Learned potentials quenched any glass and proposed the poses and paths, and r²SCAN+rVV10 refined the lowest, so it gives the structures, bond lengths and charges. The other functionals' energies are single points on those structures, with hybrids only where the slab has a gap. A lower pose or path may exist, and only a few sorts of first reaction were searched.", "known_errors": "Such calculations failed our test of whether they predict a measured selectivity. A kinetic rule, which we fixed beforehand, turned their energies into a call of growth on one surface, on the other, or with no selectivity. It was right for 22 of 50 published cases (44%), where always saying “no selectivity” is right for 25. Of the 25 selective cases it got 6 and had 3 backwards, and it called 9 of the other 25 selective. Where all the functionals agreed it was right for 19 of 38. On 24 further cases it got 11, as does that same guess. This tests the slabs, the energies and that rule together, and says nothing of any one energy's accuracy. The simpler comparisons of rates that are given here weren't tested themselves, and neither they nor the methods' agreement should be read as a forecast of whether or where a film grows. Each surface is one small, ideal patch, which is taken to stay as it is. A rate is that of the most reactive site that was found, however scarce, so a face with few such sites can seem as reactive as one with many. Steps, grain boundaries, dirt, later reactions, the precursor's decomposition in the gas and the growth of nuclei are left out, so a ratio of first steps' rates isn't a film's selectivity. This method's transition states missed our check against measurements: r²SCAN+rVV10 put 18 of 19, mostly of small molecules on silicon and metals, lower against the gas than experiments do, and was off by 0.38 eV on average (76% of their mean size, or 3.7 decades in a rate at 250 °C), and rev-vdW-DF2 by 0.30 eV (59%). A second check judged r²SCAN+rVV10's mean errors by pass marks that we fixed beforehand. Its measurements are mostly of small molecules, and its desorptions mostly of weakly bound ones, near 200 K. The 55 free-energy barriers to desorption from metals were 22% off, mostly too high, which passes, but is no better than guessing one value for all (rev-vdW-DF2 was 30% off, mostly too low, and misses). Without Au and Ag r²SCAN+rVV10's error is 32%, which would miss. The 31 on bare oxides and graphite were 18% off, which passes (rev-vdW-DF2 was 29% off, and misses). The 20 prefactors of desorption were 1.5 decades off, mostly too high, which only just passes, but is no better than guessing one value for all. The 16 free-energy barriers to a first reaction on metals were 26% off, mostly too low, which misses (rev-vdW-DF2 was 26% off, mostly too low, and misses). The 14 free-energy barriers to a layer's decomposition on metals were 51% off, mostly too high, which misses, and is no better than guessing one value for all (rev-vdW-DF2 was 50% off, and misses). The worst was four times too high, in a perfect layer that left its fragments no free site, and 3 more layers gave no value. The 10 chances that a precursor reacts at a collision were 4.2 decades off, too high in 8, which misses, and is no better than guessing one value for all (rev-vdW-DF2 was 4.0 decades off, too high in 8, and misses). About half of those references are our estimates from the dose that saturates a face, whereas the calculation is for its best site. The 12 chances that H₂ or CH₄ reacts at a collision with a metal were 1.6 decades off, too high in 12, which passes (rev-vdW-DF2 was 1.0 decades off, too high in 10, and passes). The 43 full layers' densities were 27% off, which misses. On metals the outcome was right for 42 of 43 molecules that react on heating, and 18 of 27 that leave whole, which misses. Another 5 of its slowest cases hadn't ended. No rate was checked for a precursor of Mo, Ru or Hf, on a native oxide, or for any precursor on a layer.", "definitions": "Energies are electronic ones, in eV, with no zero-point term. A binding energy, a top and a reaction energy count from the surface and the molecule apart, and are negative where they lie lower. A reaction's top is its highest saddle, or what stands in for one, and its products may lie higher still. Its barrier is that top above the whole molecule's bound state, as it's given. No barrier was searched between that state and the gas or a path's start, so the desorption barrier is taken as the binding's size. A reaction's values are those of the site where its path was followed, and its product may lie lower at another. A table of the fastest reaction's rates takes each method's own fastest at each temperature. A star marks what is bound to the surface, and ·H a molecule or ligand that has taken up a hydrogen.", "rates": {"about": "Rates are by transition-state theory, from each named method's energies on r²SCAN+rVV10's structures, with a value for each temperature. The spread is the range of the methods' logarithms. rev-vdW-DF2 and optB88-vdW are close kin, so their agreement shows little. Gases are ideal, with their translation, rigid rotation, symmetry number and spin. Calculated vibrations are r²SCAN+rVV10's harmonic ones, of the whole molecule and of the surface's light atoms that it engages. A small imaginary one counts as real, and any under 50 cm⁻¹ is raised to that. Every site is taken to cover 0.2 nm², to match the calculated one, to ignore its neighbours and to trap each molecule that strikes it while it's empty. Desorption follows from that by detailed balance. “At once” marks a constant over kT/h, about 10¹³ s⁻¹, where this theory fails and no spread is given. A reaction's rate is how fast an unreacted site is converted for good, if that were its only reaction. A product can fall back until its by-product leaves, or until a further step uses it up, which is assumed to take a second. Only the time that a site spends unreacted is counted, so a rate can exceed that step's. An H atom that splits off an arriving molecule on a metal is assumed not to return. The rate includes the wait for a molecule, so it can't exceed the collisions, and methods that all reach that limit may still differ on the barrier. Tunnelling, other conformers and a weakly bound molecule's free gliding are left out, so the spread isn't the whole error. These are single steps on an ideal face, and not rates of growth.", "celsius": [150, 250, 350], "pressures_Pa": {"precursor": 10, "co-reactant": 100}}, "surfaces": {"Mo(110)": {"is": "bare Mo(110)", "work_function_eV": {"r²SCAN+rVV10": 4.74}}, "hydroxylated SiC": {"is": "4H-SiC(0001), with one OH on each top Si atom", "note": "The full, ordered layer is an idealised ending. It ends on a hexagonally stacked bilayer, which is one of this polytype's two sorts of terrace.", "slab's_band_edges_from_the_vacuum_eV": {"r²SCAN+rVV10": {"highest_filled": -5.78, "lowest_empty": -3.0}, "HSE06-D3(BJ)": {"highest_filled": -6.28, "lowest_empty": -2.91}}}}, "precursor_on_the_clean_surfaces": {"Mo(110)": {"cell": "1.12 nm², 64 atoms before the gas, 3×3 k-points and 540 eV", "doubts": ["Some of these results are doubtful; see the notes after them."], "whole_molecule": {"held_by": "9 bonds between its C and the face's Mo, 4 bonds between its Mo and the face's Mo and 5 bonds between its O and the face's Mo", "shortest_distances_Å": {"its C to the face's Mo": 2.02, "its Mo to the face's Mo": 2.69, "its O to the face's Mo": 2.12}, "its_most_stretched_bond": "Mo–C, by 22%", "bader_charge_of_the_bound_molecule_e": -3.18, "binding_energy_eV": {"r²SCAN+rVV10": -5.35, "rev-vdW-DF2": -4.77, "optB88-vdW": -4.51, "spread": "0.84 eV (16%)"}, "vibrations": "calculated", "desorption": {"log10_prefactor_per_second_at_250_C": 20.0, "log10_rate_constant_per_second": {"r²SCAN+rVV10": [-44.3, -32.0, -23.7], "rev-vdW-DF2": [-37.4, -26.4, -19.0], "optB88-vdW": [-34.3, -23.9, -16.9], "spread": [10.0, 8.1, 6.8]}}}, "fastest_reaction_by_r²SCAN+rVV10_at_250_C": {"equation": "Mo(CO)₆ → Mo(CO)₅* + CO*", "doubts": ["Some of these results are doubtful; see the notes after them."], "sort": "scission of its Mo–CO bond", "lengths_at_its_top_Å": {"Mo–C, parting": 2.7}, "bader_charge_of_the_gas's_atoms_at_its_end_e": -3.06, "barrier_eV": {"r²SCAN+rVV10": 0.04, "rev-vdW-DF2": 0.15, "optB88-vdW": 0.19, "spread": "0.15 eV"}, "top_eV": {"r²SCAN+rVV10": -5.31, "rev-vdW-DF2": -4.62, "optB88-vdW": -4.32, "spread": "0.99 eV (19%)"}, "reaction_energy_eV": {"r²SCAN+rVV10": -5.92, "rev-vdW-DF2": -5.3, "optB88-vdW": -5.03, "spread": "0.89 eV (15%)"}, "vibrations": "calculated", "log10_prefactor_per_second_at_250_C": 12.5, "notes_on_the_results": {"doubts": ["One of its bonds parts where no saddle was located, so its saddle is that of another stage.", "Its reaction energy is that of a lower form of the product, to which no way was calculated."]}}, "log10_rate_of_the_fastest_reaction_per_site_per_second": {"r²SCAN+rVV10": [4.2, 4.1, 4.1], "rev-vdW-DF2": [4.2, 4.1, 4.1], "optB88-vdW": [4.2, 4.1, 4.1], "spread": [0.0, 0.0, 0.0]}, "notes_on_the_results": {"doubts": ["The bound molecule has a bond far longer than in the gas (Mo–C, by 22%), so it's only loosely called whole."]}}, "hydroxylated SiC": {"cell": "0.98 nm², 132 atoms before the gas, 1×1 k-points and 540 eV", "whole_molecule": {"held_by": "no bond or hydrogen bond, going by distances", "shortest_distances_Å": {"its O to the face's H": 2.36}, "bader_charge_of_the_bound_molecule_e": 0.0, "binding_energy_eV": {"r²SCAN+rVV10": -0.42, "rev-vdW-DF2": -0.31, "optB88-vdW": -0.5, "HSE06-D3(BJ)": -0.45, "ωB97M-V": -0.44, "spread": "0.19 eV (45%)"}, "vibrations": "calculated", "desorption": {"log10_rate_constant_per_second": {"r²SCAN+rVV10": ["at once", "at once", "at once"], "rev-vdW-DF2": ["at once", "at once", "at once"], "optB88-vdW": [12.0, 12.9, "at once"], "HSE06-D3(BJ)": [12.6, "at once", "at once"], "ωB97M-V": [12.7, "at once", "at once"]}}}, "fastest_reaction_by_r²SCAN+rVV10_at_250_C": {"equation": "Mo(CO)₆ → Mo(CO)₅* + CO", "sort": "loss of its CO to the gas", "lengths_at_its_top_Å": {"Mo–C, parting": 3.23, "Mo–O, forming": 3.34}, "barrier_eV": {"r²SCAN+rVV10": 1.49, "rev-vdW-DF2": 1.52, "optB88-vdW": 1.43, "HSE06-D3(BJ)": 1.44, "ωB97M-V": 1.36, "spread": "0.16 eV (11%)"}, "top_eV": {"r²SCAN+rVV10": 1.07, "rev-vdW-DF2": 1.2, "optB88-vdW": 0.93, "HSE06-D3(BJ)": 0.99, "ωB97M-V": 0.91, "spread": "0.29 eV (27%)"}, "reaction_energy_with_the_by_product_in_the_gas_eV": {"r²SCAN+rVV10": 0.68, "rev-vdW-DF2": 0.85, "optB88-vdW": 0.6, "HSE06-D3(BJ)": 0.6, "ωB97M-V": 0.48, "spread": "0.37 eV (54%)"}, "desorption_barrier_of_the_by_product_eV": {"r²SCAN+rVV10": 0.17, "rev-vdW-DF2": 0.13, "optB88-vdW": 0.21, "HSE06-D3(BJ)": 0.16, "ωB97M-V": 0.17, "spread": "0.08 eV (47%)"}, "vibrations": "calculated", "log10_prefactor_per_second_at_250_C": 13.3}, "log10_rate_of_the_fastest_reaction_per_site_per_second": {"r²SCAN+rVV10": [-13.1, -10.5, -8.7], "rev-vdW-DF2": [-14.7, -11.8, -9.8], "optB88-vdW": [-11.4, -9.1, -7.6], "HSE06-D3(BJ)": [-12.2, -9.7, -8.1], "ωB97M-V": [-11.2, -9.0, -7.5], "spread": [3.5, 2.8, 2.3]}}}, "co_reactant_on_the_clean_surface": {"Mo(110)": {"cell": "1.12 nm², 64 atoms before the gas, 3×3 k-points and 510 eV", "whole_molecule": {"held_by": "2 bonds between its H and the face's Mo", "shortest_distances_Å": {"its H to the face's Mo": 1.88}, "its_most_stretched_bond": "H–H, by 17%", "bader_charge_of_the_bound_molecule_e": -0.17, "binding_energy_eV": {"r²SCAN+rVV10": -0.5, "rev-vdW-DF2": -0.4, "optB88-vdW": -0.35, "spread": "0.15 eV (30%)"}, "vibrations": "calculated", "desorption": {"log10_prefactor_per_second_at_250_C": 14.5, "log10_rate_constant_per_second": {"r²SCAN+rVV10": [9.2, 10.2, 10.9], "rev-vdW-DF2": [10.3, 11.1, 11.7], "optB88-vdW": [10.9, 11.6, 12.1], "spread": [1.7, 1.4, 1.2]}}}, "fastest_reaction_by_r²SCAN+rVV10_at_250_C": {"equation": "H₂ → H* + H*", "sort": "scission of its H–H bond", "lengths_at_its_top_Å": {"H–H, parting": 1.06}, "bader_charge_of_the_gas's_atoms_at_its_end_e": -0.98, "barrier_eV": {"r²SCAN+rVV10": 0.05, "rev-vdW-DF2": 0.07, "optB88-vdW": 0.08, "spread": "0.03 eV"}, "top_eV": {"r²SCAN+rVV10": -0.45, "rev-vdW-DF2": -0.34, "optB88-vdW": -0.27, "spread": "0.18 eV (40%)"}, "reaction_energy_eV": {"r²SCAN+rVV10": -1.62, "rev-vdW-DF2": -1.41, "optB88-vdW": -1.33, "spread": "0.29 eV (18%)"}, "vibrations": "calculated"}, "log10_rate_of_the_fastest_reaction_per_site_per_second": {"r²SCAN+rVV10": [6.3, 6.2, 6.2], "rev-vdW-DF2": [6.3, 6.2, 6.1], "optB88-vdW": [6.2, 6.2, 6.1], "spread": [0.1, 0.0, 0.1]}}}, "comparison": {"about": "These are calculated steps on ideal slabs, and no forecast of whether or where a film grows, even where the methods agree. A rule that we built on such steps called 22 of 50 published cases of selective deposition rightly (44%), where always saying “no selectivity” gets 25. What follows comes from the same states as the rates above. The precursor's uptake is how often an empty site gains it for at least a second. Where the bound molecule stays that long, every collision is assumed to count, less any that a calculated saddle before that state turns back. Otherwise it's the collisions times the chance of its likeliest reaction that leaves its central atom there. It has a range where a product can fall back or carry that atom off, or where the whole molecule, if it ignored its neighbours, would fill most sites but leaves within a second, as the further step that uses that state up takes a second or no time. Where r²SCAN+rVV10 has a by-product leave within that second, its calculated exit is the further step, and gives no range.", "log10_of_the_precursor's_uptake_on_Mo(110)_over_that_on_hydroxylated SiC": {"r²SCAN+rVV10": [17.3, 14.7, 12.8], "rev-vdW-DF2": [18.9, 15.9, 13.9], "optB88-vdW": [15.6, 13.3, 11.7], "spread": [3.3, 2.6, 2.2]}, "at_250_C": "By r²SCAN+rVV10, on Mo(110) the precursor binds by 5.4 eV and stays, and is assumed to be taken up at every collision, which is an upper limit, as any barrier on its way in is left out. On Mo(110) its bound state already has a bond far longer than in the gas, and so is partly reacted. On hydroxylated SiC the precursor is taken up by reacting (Mo(CO)₆ → Mo(CO)₅* + CO), at under 10^-10 s⁻¹. Its calculated uptake is at least tenfold faster on Mo(110) by all 3 methods."}, "run_times": {"about": "Measured hours of all the calculations that this pair draws on, most of which other records share. A card is a GPU.", "programs": ["dft", "dft", "PET-MAD-S 1.6.0", "simple-dftd3 1.7"], "r²SCAN+rVV10": {"core_hours": 197.56}, "rev-vdW-DF2": {"core_hours": 17.39}, "optB88-vdW": {"core_hours": 16.14}, "HSE06-D3(BJ)": {"core_hours": 7.5}, "ωB97M-V": {"core_hours": 25.69, "card_hours": 0.01}, "searches, and other runs": {"core_hours": 69.34, "card_hours": 0.07}}}